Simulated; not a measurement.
{"formula": "Mg3(BO3)2", "space_group": "Pnnm", "property": "Bader charges", "method": {"name": "r²SCAN, with Bader's analysis of the density", "program": "our DFT code", "known_error": "In our tests on over 100 crystals, our DFT code's and VASP's mean charges of an element differed by 0.01 e in the median, and by about 0.3 e at most, in perchlorates, where our DFT code's match a calculation with all the electrons."}, "notes": ["A Bader charge is not an oxidation state: in a salt it's usually smaller, and in an alloy it also counts how the atoms share the space.", "Our own script averages the atoms' charges, and gives any maximum of the density on a bond between two like atoms of a non-metal or metalloid to those atoms.", "The remaining notes are on the crystal's structure and ground state.", "The gap in r²SCAN is typically 20 to 30% too narrow, by our tests."], "structure": {"cell": {"a": 4.499, "b": 5.39, "c": 8.41}, "sites": [["Mg", "2a", 0, 0, 0], ["Mg", "4f", 0, 0.5, 0.1867], ["B", "4g", 0.4539, 0.2555, 0], ["O", "4g", 0.2508, 0.6793, 0], ["O", "8h", 0.2019, 0.7044, 0.3609]], "relaxed_in": "r²SCAN", "starting_structure": "a measured one from the Crystallography Open Database"}, "values": {"mean_charges_e": {"Mg": 1.77, "B": 2.41, "O": -1.69}, "mean_basin_volumes_Å3": {"Mg": 4.7, "B": 1.4, "O": 14.2}}, "ground_state": {"method": "r²SCAN", "program": "our DFT code", "energy_above_hull_meV_per_atom": 0, "magnetic_order": "none"}, "run_times": {"this_property": ["Our DFT code, r²SCAN single point with Bader charges (22 atoms, 180 k-points): 13 s on 4 vCPUs (AMD EPYC)."]}}